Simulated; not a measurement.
{"formula": "Sc2CrB6", "space_group": "Pbam", "property": "a calculation that gave no result", "of": {"calculation": "magnetocrystalline anisotropy", "settings": {"functional": "r2SCAN", "self-consistent": false}}, "method": {"name": "magnetocrystalline anisotropy, for the crystal as relaxed in r²SCAN", "program": "dft"}, "notes": ["The remaining notes are on the crystal's structure and ground state.", "r²SCAN puts the magnetic metals Cr, Fe and Co too low in energy beside many of their compounds, so one that has been made can seem unstable, most of all where that element is among its competing phases.", "r²SCAN can give a metal moments that are too large, or that the real one lacks, and can choose the wrong order."], "caution": "The crystal's structure or ground state is in some doubt; see the notes after the results.", "structure": {"cell": {"a": 8.892, "b": 11.168, "c": 3.38}, "sites": [["Sc", "4g", 0.0572, 0.1299, 0], ["Sc", "4g", 0.1779, 0.4146, 0], ["Cr", "4g", 0.1405, 0.6804, 0], ["B", "4h", 0.0197, 0.2884, 0.5], ["B", "4h", 0.0533, 0.5653, 0.5], ["B", "4h", 0.0991, 0.9727, 0.5], ["B", "4h", 0.1306, 0.8172, 0.5], ["B", "4h", 0.2056, 0.237, 0.5], ["B", "4h", 0.2485, 0.0796, 0.5]], "relaxed_in": "r²SCAN", "starting_structure": "a measured one from the Crystallography Open Database"}, "ground_state": {"method": "r²SCAN", "program": "dft", "energy_above_hull_meV_per_atom": 1, "magnetic_order": "antiferromagnetic", "kind_of_order_is_decided_in_this_method": false}, "notes_on_the_results": {"notes": ["The anisotropy is not settled, since the spins' response to spin–orbit coupling comes out unstable. An unstable response may be the method's fault, or the calculated collinear order may be no minimum.", "The remaining notes are on the crystal's structure and ground state.", "The magnetic order is undecided, since the lowest states are too close to rank with confidence."]}, "run_times": {"this_calculation": ["r²SCAN single point with force-theorem magnetic anisotropy, stopped by an error, 2 runs (72 atoms, 72 k-points, spin-polarised): 5.8 to 5.9 min each on 16 vCPUs (AMD EPYC).", "r²SCAN single point with force-theorem magnetic anisotropy, stopped by an error (72 atoms, 72 k-points, spin-polarised): 6.9 min on 32 vCPUs (AMD EPYC).", "Together these used 6.8 vCPU-hours."]}}